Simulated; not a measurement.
{"property": "capture of carriers at a defect's level", "host": "rutile TiO₂", "formula": "TiO2", "space_group": "P4_2/mnm", "defect": "vanadium (V, which isn't a vacancy) on a site of Ti", "symbol": "V_Ti", "level": "(0/-1)", "series": ["Capture at the levels of V_Ti in rutile TiO₂", "Capture at the (0/-1) level of V_Ti in rutile TiO₂, alone and with a neighbouring defect", "Capture at the (0/-1) level of defects on a site of Ti in rutile TiO₂", "Capture at the (0/-1) level of V on a cation's site, in several hosts"], "method": "Every value is calculated by DFT, and not measured, in our plane-wave PAW DFT code. Each is under its method's name: the screened hybrid HSE06; DD-r²SCAN, which is r²SCAN with a share of 1/ε∞ = 0.143 of unscreened exact exchange; the middle-range hybrid HISS; or plain r²SCAN, whose gap is too narrow. The cell has 144 sites, on r²SCAN's lattice, with one mean-value k-point and smooth cutoffs centred on 510 eV (HSE06 and HISS) and 540 eV (DD-r²SCAN and r²SCAN). Each charge's start came from a search of many sites, shapes and spins in r²SCAN and HSE06. HSE06 relaxed those starts. To find two states that a downhill path joins, one charge's structure is then given the other charge and relaxed. Each method relaxed both states at those spins, and followed each along the line through the minima, with closed shells kept unpolarised. Lower electronic states were searched for at both minima's structures, and not at the other points. The points take a looser SCF tolerance than the default, which moved a test's energy by under 0.2 meV. Where the carrier leaves its orbital on the defect, the difference of the two curves is extended as a straight line. Levels have Kumagai and Oba's correction (Phys. Rev. B 89, 195205), and count from that method's own band edges. The ions beyond the cell are added, as a second vibration that a point charge displaces, to the relaxation energies, Huang–Rhys factors, light, barriers and cross-sections. Cross-sections follow Alkauskas, Yan and Van de Walle (Phys. Rev. B 90, 075202), on each method's anharmonic curves. All take HSE06's electron–phonon coupling with the bands within 26 meV of the edge, uncorrected for the cell's charge, and a point charge's Sommerfeld factor at HSE06's harmonic mean mass. That analysis is by our own code. There is no spin–orbit coupling, dispersion term, vibrational entropy or narrowing of the gap by vibrations.", "lab_check": {"result": "This kind missed most of the marks that were set before it was compared with measurements. Only its levels passed. The figures are HSE06's, mostly for Si, Ge and GaN, and no gate oxide or silicon nitride was checked.", "levels": "Passed in HSE06 and DD-r²SCAN, and missed in the other two. 55 of 57 were found, and missed by 0.13 eV on average (10% of the gap), and by up to 0.67. DD-r²SCAN's missed by 0.13, HISS's by 0.18 and r²SCAN's by 0.28. Differences within a host missed by 0.14 eV, which is 90% of their mean size, though those over 0.2 eV had the right sign in 93% of pairs. The only three in oxides (Ga₂O₃ and ZnO) were all about 0.4 eV too shallow (34 to 71% of their depth). HSE06's gaps of GaN and AlN are 8% too narrow, and the other hybrids' 5 to 16% too wide. Oxides' gaps may be further off.", "relaxation_energies": "Missed. 20 were too large by 0.17 eV on average (53% of the measured mean), as an offset and not a factor, and the other hybrids' were larger still. In GaN about 0.07 eV of that comes from how the measured ones are defined. Changes within a host were good to 28%, and those over 0.1 eV had the right sign in 96% of pairs. Ten phonon energies were 37% too low, largely as they leave out the ions beyond the cell.", "light": "Missed. All 16 energies were too low, by 0.45 eV on average (17%; DD-r²SCAN's missed by 12% and HISS's by 11%) and by up to 1.3 in ZnO, though changes over 0.2 eV within a host all had the right sign. Ten widths in GaN were within 11% on average, but their order was unreliable.", "cross_sections": "Missed badly. 30 of 44 got a value. The 16 that release under three times their relaxation energy were off by a median factor of 10, and by up to 10⁵. The other 14 were off by a median factor of about 6,000, and by up to 10¹⁰ or more, nearly all too low, as were all 7 at attractive centres.", "barriers": "Missed. The cross-sections' own had a value for only 11, which missed by 0.02 eV on average, or as much as their size. Of the 16 classical barriers on the curves, 8 were under 0.1 eV, and the rest were 0.12 to 2.3 eV. So a high barrier or a small cross-section here doesn't show that the real capture is slow."}, "known_error": "A random sample, of 69 levels of 25 defects, was repeated in HSE06 in a cell about twice as large, at one k-point. In gaps over 2 eV the levels moved by 0.3% of the gap on average, the relaxation energies by 1.5% of their mean and the barriers by 5% of theirs. In narrower gaps those were 1.3%, 7% and 27%, the last mostly in a few cases. Cross-sections typically moved under twofold, but at worst by over 10⁵ (in Ge). By the later, fuller set of those repeats, about one in nine distances between the minima, and one in seven Huang–Rhys factors, moved by 10% or more. Searching 26 crossings in all coordinates changed their barriers by about 20% of their mean, and lowered 5 by over 0.1 eV. In a small cell, VASP's HSE06 repeated 172 sums of the two relaxation energies to 0.3% of their mean in the wider gaps, and to 0.5% in the narrower. In one more it ended in another electronic state, and was 55% higher. A barrier that rests on an extended curve is rough. Searching 47 defects again, with three times the random moves, found a state that was over 0.1 eV lower at 5 of their 154 stable charges (3%), all in oxides.", "definitions": "Q is the mass-weighted distance along the straight line from the higher charge's minimum (x = 0) to the lower's (x = 1). A charge's relaxation energy is its energy at the other's structure above its own minimum. Its phonon energy is from the cell's curvature along Q about that minimum, and its Huang–Rhys factor counts the phonons in its relaxation. A barrier on the curves is the least classical energy at which the two states meet, with the carrier at its band's edge. Tunnelling or a crossing off the line can make a real activation energy far lower, and a repulsive centre's field adds to it. Marcus's is (released − λ)²/4λ, for the mean relaxation energy λ, where the two are within twofold. A capture is inverted if it releases more than the final charge's relaxation energy. Light's energies are vertical ones, between the level and that band's edge. They're given where they lie in the gap and both charges keep the carrier on the defect, and don't show that it glows. A width is at half height, for a Gaussian. It takes one vibration along the line for all those in the cell, and so is narrower than they would give wherever soft and stiff ones both take part. A cross-section is for direct capture by many phonons alone, into one final structure, and is the coefficient over √(3kT/m), with the density-of-states mass. It leaves out capture through excited or hydrogen-like states, other vibrations, Auger capture and light, so a real one can be far larger. The carrier is taken to be in its band, though many oxides trap holes by themselves. A host's atom between the sites, with an empty site beside it, has sometimes just swung aside by about 1 Å, with its bonds whole. A small v is a vacancy.", "notes_with_values_in_HSE06_unless_they_name_another_method": ["This host has a very soft polar vibration, so its values depend more than most on the cell and the lattice.", "In this host HSE06 traps a hole with no defect, about 0.23 eV from its band's edge, and an electron about 0.21 eV from its own. So a defect binds one only by as much as its level is deeper than that."], "band_gap_eV": {"HSE06": 3.42, "DD-r²SCAN": 3.47, "HISS": 4.16, "r²SCAN": 2.22}, "level_above_valence_band_eV": {"HSE06": 2.18, "DD-r²SCAN": 2.18, "HISS": 2.29, "r²SCAN": 1.74}, "distance_between_the_minima_u½Å": {"HSE06": 4.01, "DD-r²SCAN": 3.34, "HISS": 2.57, "r²SCAN": 2.88}, "longest_move_of_an_atom_Å": {"HSE06": 0.21, "DD-r²SCAN": 0.19, "HISS": 0.19, "r²SCAN": 0.17}, "part_of_each_relaxation_energy_from_ions_beyond_the_cell_eV": 0.26, "states": [{"charge": 0, "net_spin_μB": 1, "structure_in_HSE06": "One V lies on a 6-fold site of Ti, with 6 O at 1.71 to 2.18 Å.", "relaxation_energy_eV": {"HSE06": 1.03, "DD-r²SCAN": 0.98, "HISS": 1.13, "r²SCAN": 0.76}, "phonon_energy_meV": {"HSE06": 27, "DD-r²SCAN": 30, "HISS": 42, "r²SCAN": 29}, "Huang_Rhys_factor": {"HSE06": 31.0, "DD-r²SCAN": 27.0, "HISS": 24.0, "r²SCAN": 20.0}}, {"charge": -1, "net_spin_μB": 2, "structure_in_HSE06": "One V lies on a 6-fold site of Ti, with 6 O at 2.00 to 2.01 Å.", "relaxation_is_a_rough_one_from_an_extended_curve_in": "r²SCAN", "relaxation_energy_eV": {"HSE06": 1.2, "DD-r²SCAN": 1.13, "HISS": 1.39, "r²SCAN": 0.76}, "phonon_energy_meV": {"HSE06": 23, "DD-r²SCAN": 26, "HISS": 37, "r²SCAN": 24}, "Huang_Rhys_factor": {"HSE06": 43.0, "DD-r²SCAN": 36.0, "HISS": 34.0, "r²SCAN": 23.0}}], "electron_capture": {"reaction": "V_Ti(0) + e⁻ → V_Ti(-1)", "centre": "neutral", "energy_released_eV": {"HSE06": 1.24, "DD-r²SCAN": 1.3, "HISS": 1.86, "r²SCAN": 0.48}, "barrier_rests_on_an_extended_curve_in": "DD-r²SCAN and r²SCAN", "barrier_on_the_curves_eV": {"HSE06": 0.0, "DD-r²SCAN": 0.01, "HISS": 0.04, "r²SCAN": 0.03}, "Marcus's_barrier_eV": {"HSE06": 0.0, "DD-r²SCAN": 0.01, "HISS": 0.07, "r²SCAN": 0.03}, "emitted_light_eV": {"DD-r²SCAN": 0.17, "HISS": 0.47}, "absorbed_light_that_frees_the_carrier_eV": {"HSE06": 2.27, "DD-r²SCAN": 2.28, "HISS": 2.99, "r²SCAN": 1.24}, "direct_multiphonon_cross_section_at_300_K_cm²": {"HSE06": 1.2e-15, "DD-r²SCAN": 6.8e-16, "HISS": 1.5e-16, "r²SCAN": 2.6e-16}, "its_range_among_the_hybrids_in_decades": 0.9, "in_HSE06": {"coupling_eV_per_u½Å": 0.0064, "coupling_taken_at": "V_Ti(-1)", "Sommerfeld_factor_at_300_K": 1.0, "coefficient_at_300_K_cm³_per_s": 1.4e-08, "cross_section_cm²": {"150 K": 1.9e-15, "450 K": 8.4e-16}, "its_activation_energy_near_300_K_eV": -0.02}}, "hole_capture": {"reaction": "V_Ti(-1) + h⁺ → V_Ti(0)", "centre": "attractive", "energy_released_eV": {"HSE06": 2.18, "DD-r²SCAN": 2.18, "HISS": 2.29, "r²SCAN": 1.74}, "Marcus's_barrier_eV": {"HSE06": 0.25, "DD-r²SCAN": 0.3, "HISS": 0.21, "r²SCAN": 0.31}, "emitted_light_eV": {"HSE06": 1.15, "DD-r²SCAN": 1.19, "HISS": 1.17, "r²SCAN": 0.97}, "its_width_at_0_K_eV": {"HSE06": 0.43, "DD-r²SCAN": 0.44, "HISS": 0.49, "r²SCAN": 0.42}, "absorbed_light_that_frees_the_carrier_eV": {"HSE06": 3.38, "DD-r²SCAN": 3.31, "HISS": 3.69}, "doubts_on_the_cross_section": "With the coupling at V_Ti(-1) instead, HSE06 gives 4.2e-23 cm². An attractive centre often captures much faster through its hydrogen-like states.", "direct_multiphonon_cross_section_at_300_K_cm²": {"HSE06": 4.9e-20, "DD-r²SCAN": 2.1e-20, "HISS": 5.7e-20, "r²SCAN": 2.9e-19}, "its_range_among_the_hybrids_in_decades": 0.4, "in_HSE06": {"coupling_eV_per_u½Å": 0.0059, "coupling_taken_at": "V_Ti(0)", "Sommerfeld_factor_at_300_K": 1.3, "coefficient_at_300_K_cm³_per_s": 3.5e-13, "cross_section_cm²": {"150 K": 2.9e-20, "450 K": 1.1e-19}, "its_activation_energy_near_300_K_eV": 0.04}}, "agreement_between_methods": {"the_level_lies": {"in the gap's upper half": "HSE06, DD-r²SCAN, HISS and r²SCAN"}, "the_lower_barrier_on_the_curves_is": {"the electron's": "HSE06, DD-r²SCAN, HISS and r²SCAN"}, "the_electron's_capture_is": {"inverted": "HSE06, DD-r²SCAN and HISS", "not inverted": "r²SCAN"}, "the_hole's_capture_is": {"inverted": "HSE06, DD-r²SCAN, HISS and r²SCAN"}, "range_of_λ_among_the_hybrids_as_percent_of_its_mean": 18}, "atoms_in_HSE06": {"orbital_that_takes_the_carrier": "By Löwdin's projections at x = 0.5 and one k-point, which can make like atoms differ, it has 76% on V1 (mostly d), and 1% on the half of the atoms that is furthest from the defect.", "bonds_and_near_distances_that_change_most_Å_from_0_to_-1": ["O1–V1 1.709 → 1.998", "O1–Ti1 2.127 → 1.890", "Ti1–O7 1.819 → 1.998", "O6–V1 2.177 → 2.000", "Ti2–O1 2.126 → 1.952", "O7–Ti3 2.062 → 1.923"], "columns": "atom | place at x = 0, in Å from the defect's middle | move to x = 1, in Å | moments at x = 0 and 1, in μB | Bader charges likewise", "nearest_atoms": ["V1 | 0.00 0.00 0.00 | 0.14 0.14 0.00 | 0.94 1.75 | 2.27 2.03", "O1 | -1.21 -1.21 0.00 | -0.07 -0.07 0.00 | -0.04 0.01 | -1.13 -1.23", "O2 | 1.03 -0.75 1.48 | 0.02 -0.03 0.06 | 0.02 0.02 | -1.21 -1.23", "O3 | -0.75 1.04 -1.48 | -0.03 0.02 -0.06 | 0.02 0.02 | -1.21 -1.22", "O4 | 1.03 -0.76 -1.48 | 0.02 -0.02 -0.06 | 0.02 0.02 | -1.21 -1.22", "O5 | -0.75 1.04 1.48 | -0.03 0.02 0.05 | 0.02 0.02 | -1.21 -1.22", "O6 | 1.54 1.54 0.00 | 0.01 0.01 0.00 | 0.00 0.01 | -1.20 -1.22", "Ti1 | -2.26 -2.23 -1.54 | 0.14 0.14 0.06 | 0.00 0.01 | 2.44 2.45", "Ti2 | -2.25 -2.25 1.54 | 0.04 0.06 -0.08 | 0.00 0.01 | 2.44 2.45", "O7 | -3.05 -3.05 -2.96 | 0.00 0.00 0.00 | 0.00 0.00 | -1.20 -1.24", "Ti3 | -4.47 -4.55 -2.96 | 0.04 0.16 0.02 | 0.00 0.00 | 2.45 2.45"]}, "curves_in_HSE06": {"columns": "x | Q in u½Å | the cell's energy in eV above its own minimum, of V_Ti(0) | of V_Ti(-1). Brackets mark a point that the curve leaves out, as one charge's electrons are changing their state there or before it, and a dash one that wasn't obtained.", "points": ["-1.00 | -4.01 | 2.650 | –", "-0.79 | -3.16 | 1.445 | –", "-0.56 | -2.26 | 0.640 | –", "-0.36 | -1.45 | 0.229 | (1.454)", "0.00 | 0.00 | 0.000 | 0.944", "0.25 | 1.00 | 0.074 | 0.521", "0.50 | 2.00 | 0.251 | 0.233", "0.75 | 3.01 | 0.488 | 0.060", "1.00 | 4.01 | 0.771 | 0.000", "1.39 | 5.55 | 1.342 | 0.174", "1.70 | 6.81 | 2.032 | 0.646", "1.99 | 7.96 | 2.962 | 1.444", "2.26 | 9.06 | 4.241 | 2.643"]}, "host_crystal": {"primitive_cell_Å": ["0.0000 0.0000 2.9532", "4.5962 0.0000 0.0000", "0.0000 4.5962 0.0000"], "supercell_matrix": [[3, 0, 2], [-3, 2, 0], [-3, 0, 2]], "nearest_image_Å": 12.8, "means_over_directions_in_r²SCAN": {"optical_permittivity": 7.0, "static_permittivity": 562.0, "mean_longitudinal_optical_phonon_meV": 95}, "masses_of_one_band_and_valley_in_HSE06": {"electron": {"density_of_states": 0.89, "harmonic_mean": 0.84}, "hole": {"density_of_states": 2.6, "harmonic_mean": 2.6}}}, "run_times": ["HSE06 relaxation and search for lower electronic states in our DFT code, 3 runs (144 atoms): 48 to 60 s each on one H100.", "HSE06 in our DFT code: both charges' relaxations, the points of both curves, and the searches for lower electronic states (144 atoms): 257 s on one H100.", "HSE06 relaxation of the perfect supercell, and band edges in the primitive cell, in our DFT code (144 atoms): 18 s on one H200.", "HSE06 electron–phonon couplings with the band edges in our DFT code (144 atoms): 171 s on one H100.", "DD-r²SCAN in our DFT code: both charges' relaxations, the points of both curves, and the searches for lower electronic states (144 atoms): 291 s on one H100.", "DD-r²SCAN relaxation of the perfect supercell, and band edges in the primitive cell, in our DFT code (144 atoms): 30 s on one H200.", "HISS in our DFT code: both charges' relaxations, the points of both curves, and the searches for lower electronic states (144 atoms): 304 s on one H100.", "HISS relaxation of the perfect supercell, and band edges in the primitive cell, in our DFT code (144 atoms): 29 s on one H100.", "r²SCAN in our DFT code: both charges' relaxations, the points of both curves, and the searches for lower electronic states (144 atoms): 1,306 s on 32 vCPUs (AMD EPYC 9755).", "r²SCAN relaxation of the perfect supercell, and band edges in the primitive cell, in our DFT code (144 atoms): 14 s on 32 vCPUs (AMD EPYC)."]}